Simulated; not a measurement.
{"formula": "CsPdTe", "space_group": "C2/m", "property": "orbital make-up of the electronic states", "method": {"name": "r²SCAN+rVV10, with Löwdin's projections of the states", "program": "our DFT code", "known_error": "In our tests on 61 crystals, our DFT code and VASP agreed within 0.05 eV on a centre and 1 point on a share nine times in ten, but another choice of orbitals often changes a share by 10 to 60% of itself, and typically moves a centre by 0.1 eV, or by 0.3 for an early metal's d and 0.7 for a metal's p."}, "notes": ["Our DFT code projects the states on free atoms' orbitals, made orthogonal by Löwdin's method, and our own script averages over energy, so counts and shares are approximate.", "A shell's centre is the mean energy of the middle 80% of its filled states, over all its element's atoms, and its marks are the means around their 10% and 90% points. Its count includes its share of the bonds, so a formally empty shell has one too.", "Energies are from the Fermi level, and states are counted down to −12 eV, or −17 for Cs 5p, Te 5s and Te 5p. A shell may have gaps between its marks, so its centre is a mean and needn't be a level. Weight in a distant band can pull a mark far out, and the centre too.", "Densities of states are of both spins, and are converged to about 5%, except beside narrow peaks and in dips. Those at the Fermi level are averaged over about 0.1 eV, so beside a steep edge they take in its tail.", "The empty d shell of Cs isn't projected on, though those of Ca, Sr and Ba are. So the other atoms' figures take in part of that weight, and can read up to about a fifth higher than they would beside one of those three.", "The rest of the states lies in shells that aren't named, such as most elements' outer s, or in no orbital, as between the atoms. Most metals' empty p shells aren't projected on, so their neighbours' counts and shares take in part of that weight.", "These states are calculated without spin–orbit coupling, which would split Cs 5p and Te 5p."], "values": {"filled_shells": {"Cs 5p": {"electrons_per_atom": 6.0, "centre_eV": -9.23, "lower_mark_eV": -9.5, "upper_mark_eV": -9.0}, "Pd 4d": {"electrons_per_atom": 9.4, "centre_eV": -2.52, "lower_mark_eV": -4.4, "upper_mark_eV": -1.1}, "Te 5s": {"electrons_per_atom": 1.8, "centre_eV": -11.38, "lower_mark_eV": -11.7, "upper_mark_eV": -8.2}, "Te 5p": {"electrons_per_atom": 4.7, "centre_eV": -2.65, "lower_mark_eV": -4.7, "upper_mark_eV": -0.5}}, "states_at_the_fermi_level_per_eV_per_atom": 0.32, "mean_states_per_eV_per_atom_in_ranges_from_the_fermi_level": {"−1.5 to 0 eV": 0.66, "−0.3 to 0 eV": 0.31, "0 to 0.3 eV": 0.32, "0 to 1.5 eV": 0.21}, "shares_at_the_fermi_level_percent": {"Te 5p": 51, "Pd 4d": 37, "Te 5s": 1, "the rest": 11}, "states_at_the_fermi_level_per_eV_per_atom_of_its_element": {"Pd 4d": 0.35, "Te 5s": 0.014, "Te 5p": 0.48}}, "structure": {"cell": {"a": 14.124, "b": 4.632, "c": 6.77, "beta": 107.48}, "sites": [["Cs", "4i", 0.1046, 1, 0.2935], ["Pd", "4i", 0.2085, 1, 0.8954], ["Te", "4i", 0.3731, 1, 0.2206]], "relaxed_in": "r²SCAN+rVV10", "starting_structure": "a calculated one from the Open Quantum Materials Database"}, "ground_state": {"method": "r²SCAN+rVV10", "program": "our DFT code", "energy_above_hull_meV_per_atom": 16, "magnetic_order": "none"}, "notes_on_the_results": {"notes": ["Within 1.5 eV of the Fermi level the density of states, per eV and atom and averaged over about 0.1 eV, is highest (1.03) at −1.20 eV. It stays above half of that from −1.33 to −0.33 eV. Within 1.5 eV of the Fermi level it is lowest (0.13) at +1.25 eV.", "The remaining notes are on the crystal's structure and ground state.", "The crystal's relaxation began in space group P-1 with 6 atoms in the primitive cell, and ended within 0.03 Å of the higher symmetry of space group C2/m."]}, "run_times": {"this_property": ["Our DFT code, r²SCAN+rVV10 single point with density of states (6 atoms, 288 k-points, 1,500-point k-mesh for the density of states): 41 s on 16 vCPUs (AMD EPYC)."]}}